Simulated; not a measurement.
{"property": "capture of carriers at a defect's level", "host": "rutile SnO₂", "formula": "SnO2", "space_group": "P4_2/mnm", "defect": "Mo on a site of Sn", "symbol": "Mo_Sn", "level": "(+2/+1)", "series": ["Capture at the levels of Mo_Sn in rutile SnO₂", "Capture at the (+2/+1) level of Mo_Sn in rutile SnO₂, alone and with a neighbouring defect", "Capture at the (+2/+1) level of defects on a site of Sn in rutile SnO₂", "Capture at the (+2/+1) level of Mo on a cation's site, in several hosts"], "method": "Every value is calculated by DFT, and not measured, in our plane-wave PAW DFT code. Each is under its method's name: the screened hybrid HSE06; DD-r²SCAN, which is r²SCAN with a share of 1/ε∞ = 0.243 of unscreened exact exchange; the middle-range hybrid HISS; or plain r²SCAN, whose gap is too narrow. The cell has 120 sites, on r²SCAN's lattice, with one mean-value k-point and smooth cutoffs centred on 510 eV (HSE06 and HISS) and 540 eV (DD-r²SCAN and r²SCAN). Each charge's start came from a search of many sites, shapes and spins in r²SCAN and HSE06. HSE06 relaxed those starts. To find two states that a downhill path joins, one charge's structure is then given the other charge and relaxed. Each method relaxed both states at those spins, and followed each along the line through the minima, with closed shells kept unpolarised. Lower electronic states were searched for at both minima's structures, and not at the other points. The points take a looser SCF tolerance than the default, which moved a test's energy by under 0.2 meV. Where the carrier leaves its orbital on the defect, the difference of the two curves is extended as a straight line. Levels have Kumagai and Oba's correction (Phys. Rev. B 89, 195205), and count from that method's own band edges. The ions beyond the cell are added, as a second vibration that a point charge displaces, to the relaxation energies, Huang–Rhys factors, light, barriers and cross-sections. Cross-sections follow Alkauskas, Yan and Van de Walle (Phys. Rev. B 90, 075202), on each method's anharmonic curves. All take HSE06's electron–phonon coupling with the bands within 26 meV of the edge, uncorrected for the cell's charge, and a point charge's Sommerfeld factor at HSE06's harmonic mean mass. That analysis is by our own code. There is no spin–orbit coupling, dispersion term, vibrational entropy or narrowing of the gap by vibrations.", "lab_check": {"result": "This kind missed most of the marks that were set before it was compared with measurements. Only its levels passed. The figures are HSE06's, mostly for Si, Ge and GaN, and no gate oxide or silicon nitride was checked.", "levels": "Passed in HSE06 and DD-r²SCAN, and missed in the other two. 55 of 57 were found, and missed by 0.13 eV on average (10% of the gap), and by up to 0.67. DD-r²SCAN's missed by 0.13, HISS's by 0.18 and r²SCAN's by 0.28. Differences within a host missed by 0.14 eV, which is 90% of their mean size, though those over 0.2 eV had the right sign in 93% of pairs. The only three in oxides (Ga₂O₃ and ZnO) were all about 0.4 eV too shallow (34 to 71% of their depth). HSE06's gaps of GaN and AlN are 8% too narrow, and the other hybrids' 5 to 16% too wide. Oxides' gaps may be further off.", "relaxation_energies": "Missed. 20 were too large by 0.17 eV on average (53% of the measured mean), as an offset and not a factor, and the other hybrids' were larger still. In GaN about 0.07 eV of that comes from how the measured ones are defined. Changes within a host were good to 28%, and those over 0.1 eV had the right sign in 96% of pairs. Ten phonon energies were 37% too low, largely as they leave out the ions beyond the cell.", "light": "Missed. All 16 energies were too low, by 0.45 eV on average (17%; DD-r²SCAN's missed by 12% and HISS's by 11%) and by up to 1.3 in ZnO, though changes over 0.2 eV within a host all had the right sign. Ten widths in GaN were within 11% on average, but their order was unreliable.", "cross_sections": "Missed badly. 30 of 44 got a value. The 16 that release under three times their relaxation energy were off by a median factor of 10, and by up to 10⁵. The other 14 were off by a median factor of about 6,000, and by up to 10¹⁰ or more, nearly all too low, as were all 7 at attractive centres.", "barriers": "Missed. The cross-sections' own had a value for only 11, which missed by 0.02 eV on average, or as much as their size. Of the 16 classical barriers on the curves, 8 were under 0.1 eV, and the rest were 0.12 to 2.3 eV. So a high barrier or a small cross-section here doesn't show that the real capture is slow."}, "known_error": "A random sample, of 69 levels of 25 defects, was repeated in HSE06 in a cell about twice as large, at one k-point. In gaps over 2 eV the levels moved by 0.3% of the gap on average, the relaxation energies by 1.5% of their mean and the barriers by 5% of theirs. In narrower gaps those were 1.3%, 7% and 27%, the last mostly in a few cases. Cross-sections typically moved under twofold, but at worst by over 10⁵ (in Ge). By the later, fuller set of those repeats, about one in nine distances between the minima, and one in seven Huang–Rhys factors, moved by 10% or more. Searching 26 crossings in all coordinates changed their barriers by about 20% of their mean, and lowered 5 by over 0.1 eV. In a small cell, VASP's HSE06 repeated 172 sums of the two relaxation energies to 0.3% of their mean in the wider gaps, and to 0.5% in the narrower. In one more it ended in another electronic state, and was 55% higher. A barrier that rests on an extended curve is rough. Searching 47 defects again, with three times the random moves, found a state that was over 0.1 eV lower at 5 of their 154 stable charges (3%), all in oxides.", "definitions": "Q is the mass-weighted distance along the straight line from the higher charge's minimum (x = 0) to the lower's (x = 1). A charge's relaxation energy is its energy at the other's structure above its own minimum. Its phonon energy is from the cell's curvature along Q about that minimum, and its Huang–Rhys factor counts the phonons in its relaxation. A barrier on the curves is the least classical energy at which the two states meet, with the carrier at its band's edge. Tunnelling or a crossing off the line can make a real activation energy far lower, and a repulsive centre's field adds to it. Marcus's is (released − λ)²/4λ, for the mean relaxation energy λ, where the two are within twofold. A capture is inverted if it releases more than the final charge's relaxation energy. Light's energies are vertical ones, between the level and that band's edge. They're given where they lie in the gap and both charges keep the carrier on the defect, and don't show that it glows. A width is at half height, for a Gaussian. It takes one vibration along the line for all those in the cell, and so is narrower than they would give wherever soft and stiff ones both take part. A cross-section is for direct capture by many phonons alone, into one final structure, and is the coefficient over √(3kT/m), with the density-of-states mass. It leaves out capture through excited or hydrogen-like states, other vibrations, Auger capture and light, so a real one can be far larger. The carrier is taken to be in its band, though many oxides trap holes by themselves. A host's atom between the sites, with an empty site beside it, has sometimes just swung aside by about 1 Å, with its bonds whole. A small v is a vacancy.", "band_gap_eV": {"HSE06": 2.86, "DD-r²SCAN": 3.99, "HISS": 4.05, "r²SCAN": 1.78}, "level_above_valence_band_eV": {"HSE06": 1.22, "DD-r²SCAN": 1.58, "HISS": 1.48, "r²SCAN": 0.6}, "distance_between_the_minima_u½Å": {"HSE06": 1.9, "DD-r²SCAN": 1.92, "HISS": 2.07, "r²SCAN": 1.76}, "longest_move_of_an_atom_Å": {"HSE06": 0.1, "DD-r²SCAN": 0.1, "HISS": 0.12, "r²SCAN": 0.09}, "part_of_each_relaxation_energy_from_ions_beyond_the_cell_eV": 0.28, "states": [{"charge": 2, "net_spin_μB": 0, "structure_in_HSE06": "One Mo lies on a 6-fold site of Sn, with 6 O at 1.90 to 1.95 Å.", "relaxation_energy_eV": {"HSE06": 0.86, "DD-r²SCAN": 0.92, "HISS": 0.97, "r²SCAN": 0.76}, "phonon_energy_meV": {"HSE06": 37, "DD-r²SCAN": 39, "HISS": 38, "r²SCAN": 37}, "Huang_Rhys_factor": {"HSE06": 19.0, "DD-r²SCAN": 20.0, "HISS": 22.0, "r²SCAN": 17.0}}, {"charge": 1, "net_spin_μB": 1, "structure_in_HSE06": "One Mo lies on a 6-fold site of Sn, with 6 O at 1.94 to 1.98 Å.", "relaxation_energy_eV": {"HSE06": 0.89, "DD-r²SCAN": 0.95, "HISS": 1.03, "r²SCAN": 0.78}, "phonon_energy_meV": {"HSE06": 37, "DD-r²SCAN": 39, "HISS": 38, "r²SCAN": 37}, "Huang_Rhys_factor": {"HSE06": 20.0, "DD-r²SCAN": 21.0, "HISS": 23.0, "r²SCAN": 17.0}}], "electron_capture": {"reaction": "Mo_Sn(+2) + e⁻ → Mo_Sn(+1)", "centre": "attractive", "energy_released_eV": {"HSE06": 1.64, "DD-r²SCAN": 2.41, "HISS": 2.57, "r²SCAN": 1.18}, "barrier_on_the_curves_eV": {"r²SCAN": 0.05}, "Marcus's_barrier_eV": {"HSE06": 0.17, "DD-r²SCAN": 0.58, "HISS": 0.61, "r²SCAN": 0.06}, "emitted_light_eV": {"HSE06": 0.76, "DD-r²SCAN": 1.45, "HISS": 1.54, "r²SCAN": 0.4}, "its_width_at_0_K_eV": {"HSE06": 0.5, "DD-r²SCAN": 0.52, "HISS": 0.53}, "absorbed_light_that_frees_the_carrier_eV": {"HSE06": 2.5, "DD-r²SCAN": 3.32, "HISS": 3.54}, "doubts_on_the_cross_section": "An attractive centre often captures much faster through its hydrogen-like states.", "direct_multiphonon_cross_section_at_300_K_cm²": {"HSE06": 4.2e-16, "DD-r²SCAN": 1.2e-19, "HISS": 7.9e-20, "r²SCAN": 4.8e-15}, "its_range_among_the_hybrids_in_decades": 3.7, "in_HSE06": {"coupling_eV_per_u½Å": 0.019, "coupling_taken_at": "Mo_Sn(+1)", "Sommerfeld_factor_at_300_K": 14.0, "coefficient_at_300_K_cm³_per_s": 1e-08, "cross_section_cm²": {"150 K": 3.8e-16, "450 K": 5.8e-16}, "its_activation_energy_near_300_K_eV": 0.02}}, "hole_capture": {"reaction": "Mo_Sn(+1) + h⁺ → Mo_Sn(+2)", "centre": "repulsive", "energy_released_eV": {"HSE06": 1.22, "DD-r²SCAN": 1.58, "HISS": 1.48, "r²SCAN": 0.6}, "barrier_on_the_curves_eV": {"HSE06": 0.04, "HISS": 0.08, "r²SCAN": 0.01}, "Marcus's_barrier_eV": {"HSE06": 0.03, "DD-r²SCAN": 0.11, "HISS": 0.06, "r²SCAN": 0.01}, "emitted_light_eV": {"HSE06": 0.36, "DD-r²SCAN": 0.67, "HISS": 0.51}, "its_width_at_0_K_eV": {"DD-r²SCAN": 0.5}, "absorbed_light_that_frees_the_carrier_eV": {"HSE06": 2.1, "DD-r²SCAN": 2.53, "HISS": 2.51, "r²SCAN": 1.38}, "doubts_on_the_cross_section": "The coupling along the line is very weak, as it is where symmetry forbids it, so other vibrations, or a band just past the edge, may carry the capture. With the coupling at Mo_Sn(+1) instead, HSE06 gives 2.6e-22 cm².", "direct_multiphonon_cross_section_at_300_K_cm²": {"HSE06": 4.5e-21, "DD-r²SCAN": 5.4e-22, "HISS": 2.1e-21, "r²SCAN": 6.4e-21}, "its_range_among_the_hybrids_in_decades": 0.9, "in_HSE06": {"coupling_eV_per_u½Å": 0.0013, "coupling_taken_at": "Mo_Sn(+2)", "Sommerfeld_factor_at_300_K": 0.00067, "coefficient_at_300_K_cm³_per_s": 4.4e-14, "cross_section_cm²": {"150 K": 4e-22, "450 K": 1.4e-20}, "its_activation_energy_near_300_K_eV": 0.08}}, "agreement_between_methods": {"the_level_lies": {"in the gap's lower half": "HSE06, DD-r²SCAN, HISS and r²SCAN"}, "the_lower_barrier_on_the_curves_is": {"the hole's": "HSE06, DD-r²SCAN and HISS", "neither, within 0.05 eV or both too high": "r²SCAN"}, "the_electron's_capture_is": {"inverted": "HSE06, DD-r²SCAN, HISS and r²SCAN"}, "the_hole's_capture_is": {"inverted": "HSE06, DD-r²SCAN and HISS", "not inverted": "r²SCAN"}, "range_of_λ_among_the_hybrids_as_percent_of_its_mean": 14}, "atoms_in_HSE06": {"orbital_that_takes_the_carrier": "By Löwdin's projections at x = 0.5 and one k-point, which can make like atoms differ, it has 70% on Mo1 (mostly d), and 1% on the half of the atoms that is furthest from the defect.", "bonds_and_near_distances_that_change_most_Å_from_+2_to_+1": ["O1–Sn1 2.183 → 2.099", "Sn2–O2 2.183 → 2.099", "Sn1–O3 2.180 → 2.099", "O1–Mo1 1.903 → 1.984", "O2–Mo1 1.903 → 1.984", "O4–Sn2 2.180 → 2.099"], "columns": "atom | place at x = 0, in Å from the defect's middle | move to x = 1, in Å | moments at x = 0 and 1, in μB | Bader charges likewise", "nearest_atoms": ["Mo1 | 0.00 0.00 0.00 | 0.00 0.00 0.00 | 0.00 0.83 | 3.02 2.75", "O1 | -0.89 0.88 -1.43 | -0.01 0.01 -0.10 | 0.00 0.02 | -1.18 -1.24", "O2 | -0.89 0.88 1.43 | -0.01 0.01 0.10 | 0.00 0.02 | -1.18 -1.24", "O3 | 0.89 -0.89 -1.43 | 0.01 -0.01 -0.10 | 0.00 0.02 | -1.19 -1.24", "O4 | 0.89 -0.89 1.43 | 0.01 -0.01 0.10 | 0.00 0.02 | -1.19 -1.24", "O5 | -1.37 -1.39 0.00 | 0.00 0.01 0.00 | 0.00 -0.01 | -1.22 -1.23", "O6 | 1.38 1.38 0.00 | 0.00 -0.01 0.00 | 0.00 -0.01 | -1.22 -1.23", "Sn1 | 0.00 0.00 -3.22 | 0.00 0.00 0.01 | 0.00 0.02 | 2.63 2.62", "Sn2 | 0.00 0.00 3.22 | 0.00 0.00 -0.01 | 0.00 0.02 | 2.63 2.62"]}, "curves_in_HSE06": {"columns": "x | Q in u½Å | the cell's energy in eV above its own minimum, of Mo_Sn(+2) | of Mo_Sn(+1). Brackets mark a point that the curve leaves out, as one charge's electrons are changing their state there or before it, and a dash one that wasn't obtained.", "points": ["-1.97 | -3.75 | 2.617 | –", "-1.47 | -2.80 | 1.413 | (3.284)", "-0.98 | -1.87 | 0.610 | 2.381", "-0.49 | -0.93 | 0.146 | 1.340", "0.00 | 0.00 | 0.000 | 0.606", "0.25 | 0.48 | 0.037 | 0.341", "0.50 | 0.95 | 0.148 | 0.151", "0.75 | 1.43 | 0.329 | 0.038", "1.00 | 1.90 | 0.580 | 0.000", "1.48 | 2.82 | 1.253 | 0.140", "1.99 | 3.79 | 2.238 | 0.601", "2.51 | 4.78 | 3.508 | 1.403", "3.05 | 5.81 | (5.010) | 2.604"]}, "host_crystal": {"primitive_cell_Å": ["0.0000 0.0000 3.2007", "4.7596 0.0000 0.0000", "0.0000 4.7596 0.0000"], "supercell_matrix": [[-2, 2, -1], [2, -1, -2], [-2, -2, 1]], "nearest_image_Å": 12.4, "means_over_directions_in_r²SCAN": {"optical_permittivity": 4.12, "static_permittivity": 11.2, "mean_longitudinal_optical_phonon_meV": 79}, "masses_of_one_band_and_valley_in_HSE06": {"electron": {"density_of_states": 0.23, "harmonic_mean": 0.23}, "hole": {"density_of_states": 1.4, "harmonic_mean": 1.4}}}, "run_times": ["HSE06 relaxation and search for lower electronic states in our DFT code, 3 runs (120 atoms): 19 to 26 s each on one H100.", "HSE06 in our DFT code: both charges' relaxations, the points of both curves, and the searches for lower electronic states (120 atoms): 144 s on one H100.", "HSE06 relaxation of the perfect supercell, and band edges in the primitive cell, in our DFT code (120 atoms): 16 s on one H200.", "HSE06 electron–phonon couplings with the band edges in our DFT code (120 atoms): 100 s on one H100.", "DD-r²SCAN in our DFT code: both charges' relaxations, the points of both curves, and the searches for lower electronic states (120 atoms): 167 s on one H100.", "DD-r²SCAN relaxation of the perfect supercell, and band edges in the primitive cell, in our DFT code (120 atoms): 12 s on one H200.", "HISS in our DFT code: both charges' relaxations, the points of both curves, and the searches for lower electronic states (120 atoms): 186 s on one H100.", "HISS relaxation of the perfect supercell, and band edges in the primitive cell, in our DFT code (120 atoms): 22 s on one H200.", "r²SCAN in our DFT code: both charges' relaxations, the points of both curves, and the searches for lower electronic states (120 atoms): 501 s on 32 vCPUs (AMD EPYC 9755).", "r²SCAN relaxation of the perfect supercell, and band edges in the primitive cell, in our DFT code (120 atoms): 14 s on 32 vCPUs (Intel Xeon)."]}